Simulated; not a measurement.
{"fragment": "C6H6", "formula": "C6H6", "abbreviations": {"C6H6": "benzene, C6H6"}, "face": "Rh(111)", "about": "Part of a network of reactions for the thermal atomic layer deposition of Rh on itself. The slab was cut from the crystal at rev-vdW-DF2's lattice (a = 3.811 Å), and is 6.6 Å thick, with its lowest 50% of atoms held. In rev-vdW-DF2's tests of this slab with Cl, CO and an adatom, a finer k-mesh than the energies' moved an energy of adsorption by up to 0.01 eV (0.6%), a wider cell (where the site was the same) by 0.04 eV (2.1%), and more held layers by 0.06 eV (3.0%), where the percentages are of those energies' mean size. The clean slab has no moment in rev-vdW-DF2, but r²SCAN+rVV10 has a magnetic state that is 3 meV an atom lower, which isn't used.", "method": "Plane-wave PAW DFT. rev-vdW-DF2 made the structures and vibrations, from starts that learned potentials proposed, and r²SCAN+rVV10, optB88-vdW and RPBE are single points on those structures. optB88-vdW is close kin to rev-vdW-DF2, so their agreement shows little, and RPBE has no dispersion, so it binds large fragments too weakly. A star marks what is adsorbed. Each fragment is alone in its cell on a clean face, where a film that grows is crowded and rough. Energies are electronic, with no zero-point energy unless they say so. The slab is Rh64, with its lowest 32 atoms held, in a cell of 1.01 nm² by 25 Å, with a dipole correction. Its k-mesh is 2×2 shifted for structures and 3×3 shifted for energies, which are extrapolated from a Gaussian smearing of 0.2 eV. Each energy had a search for lower electronic states. rev-vdW-DF2's also tested for a magnet, and the other methods have spin only where it found one. Free molecules and solids were relaxed in rev-vdW-DF2 too, in cells and meshes of their own, and each method has one cutoff for them and the slab. Atoms count as bonded within 1.22 times the sum of their covalent radii plus 0.1 Å, and hollows of different stacking aren't told apart. Wavenumbers are with the slab held still, so by the reduced mass the stretch of a bond to one of its atoms is too low, by up to about half where that atom is much the lighter.", "search": "The learned potential PET-MAD relaxed 112 starts, which were made by docking it at random sites. It then tried 96 changes to the lowest. Another learned potential relaxed 144 more starts. DFT relaxed 2 of the proposed structures.", "known_errors": ["Against 9 binding energies of H, O and small molecules on Ru, Rh and Ir, derived from measurements, the mean absolute error was 0.33 eV (29% of the mean size) in rev-vdW-DF2, 0.49 (43%) in r²SCAN+rVV10, 0.33 (29%) in optB88-vdW and 0.29 (25%) in RPBE. In rev-vdW-DF2, all of them were too strong. RPBE's error is mostly that of NH₃ and two alkanes, which it binds too weakly or not at all. In rev-vdW-DF2, 7 differences between them of over 0.2 eV (0.61 on average) were 25% off, and 100% had the right sign. So rev-vdW-DF2 missed our pass mark (0.2 eV and 25%, with differences under 50% off and 85% right in sign). Trends between faces are barely tested. No measured case had a halogen, a precursor or a large ligand, or was on Mo or a compound.", "A random 75 early fragments were searched again, about three times as hard and from another seed. In rev-vdW-DF2 that found a state over 0.1 eV lower (3% of a mean formation energy) in 6 of them, by at most 0.8 eV. The larger ones among them had had about 50 to 65 starts on PET-MAD, where later ones have 112."], "first_starts_that_became_something_else_on_PET-MAD": {"cyclo[CCHCHCHCHCH]* + H*": 7, "cyclo[CCCHCHCHCH]* + 2 H*": 1, "[CH]1[CH][CH]2[CH][CH]2[CH]1*": 1}, "adsorption_energy_eV": {"reaction": "C6H6(g) → C6H6*", "rev-vdW-DF2": -2.39, "r²SCAN+rVV10": -2.81, "optB88-vdW": -2.21, "RPBE": -0.61, "range": "2.20 eV, 110% of their mean size (0.60 eV without RPBE)", "signs": "agree"}, "formation_energy_eV": {"reaction": "6 CH4(g) → C6H6* + 9 H2(g)", "rev-vdW-DF2": 3.97, "r²SCAN+rVV10": 4.46, "optB88-vdW": 4.07, "RPBE": 6.39, "range": "2.42 eV, 51% of their mean size (0.49 eV without RPBE)", "signs": "agree"}, "desorption": {"about": "Whole, by detailed balance with an ideal gas, assuming that every collision sticks with no barrier, on 15 sites a nm². It may react sooner. The adsorbate's atoms vibrate harmonically on a rigid slab, with imaginary modes and those under 50 cm⁻¹ raised to that, which understates the entropy of what is loosely bound.", "°C": [200, 300, 400], "rev-vdW-DF2_zero_point_change_on_adsorbing_eV": -0.03, "free_energy_of_adsorption_at_10_Pa_eV": {"rev-vdW-DF2": [-1.11, -0.84, -0.57], "r²SCAN+rVV10": [-1.52, -1.25, -0.98], "optB88-vdW": [-0.93, -0.65, -0.39], "RPBE": [0.68, 0.95, 1.21]}, "log10_rate_constant_per_s": {"rev-vdW-DF2": [-7.8, -3.4, -0.4], "r²SCAN+rVV10": [-12.2, -7.1, -3.5], "optB88-vdW": [-5.9, -1.8, 1.0], "RPBE": [11.2, 12.2, 13.0], "range": [23.4, 19.3, 16.5], "range_without_RPBE": [6.3, 5.3, 4.5]}}, "in_rev-vdW-DF2": {"bonded": "C to 1 Rh (×6)", "bonds_to_the_slab_Å": {"C1–Rh(s)": [2.18], "C3–Rh(s)": [2.19], "C5–Rh(s)": [2.18], "C7–Rh(s)": [2.19], "C9–Rh(s)": [2.17], "C11–Rh(s)": [2.19]}, "own_bonds_Å": {"C1–C3": 1.46, "C3–C5": 1.46, "C5–C7": 1.43, "C7–C9": 1.46, "C1–C11": 1.43, "C9–C11": 1.46}, "bader_charge_e": -0.13, "bader_charges_e": {"C1": -0.07, "C3": -0.07, "C5": -0.07, "C7": -0.08, "C9": -0.07, "C11": -0.07}, "work_function_eV": {"clean": 5.43, "with_it": 4.44}, "d_band_centre_of_the_bonded_atoms_when_clean_eV": -1.77, "largest_move_of_a_slab_atom_Å": 0.14, "wavenumbers_cm-1": "121 124 133 323 348 353 464 469 541 549 608 760 768 827 830 864 880 906 920 924 985 1071 1114 1123 1285 1311 1361 1371 1379 1420 3002 3003 3038 3040 3049 3051", "structure_Å": "C1 0.00 0.00 2.17; H2 0.01 1.04 2.50; C3 -1.29 -0.69 2.13; H4 -2.13 -0.20 2.65; C5 -1.24 -2.15 2.17; H6 -2.14 -2.67 2.50; C7 0.00 -2.86 2.16; H8 -0.01 -3.91 2.50; C9 1.29 -2.18 2.13; H10 2.12 -2.66 2.67; C11 1.24 -0.72 2.16; H12 2.14 -0.19 2.50; Rh(s) 0.70 -0.19 0.11; Rh(s) -2.03 -0.26 0.11; Rh(s) -0.73 -2.66 0.11; Rh(s) 1.99 -2.58 0.12"}, "doubts": ["Some of these results are doubtful; see the notes after them."], "notes_on_the_results": {"doubts": ["In DFT 1 of its 2 starts didn't stay whole, and the lowest of those became cyclo[CCHCHCHCHCH]* + H*, so this minimum may be a high and short-lived one, whose energy is no guide to how strongly the face binds it."]}, "run_times": ["a search for a fragment's poses with the learned potential PET-MAD (76 atoms): 864 s on 16 vCPUs (AMD EPYC).", "relaxations with a learned potential, and not DFT (76 atoms): 8 s on one shared H100.", "rev-vdW-DF2 relaxation of a slab, 3 runs (64 to 76 atoms): 27 to 449 s each on 16 vCPUs (AMD EPYC).", "rev-vdW-DF2 single point on a slab, with a search for lower electronic states, 3 runs (64 to 76 atoms): 18 to 383 s each on 16 vCPUs (AMD EPYC).", "r²SCAN+rVV10 single point on a slab, with a search for lower electronic states, 2 runs (64 to 76 atoms): 101 to 168 s each on 16 vCPUs (AMD EPYC).", "optB88-vdW single point on a slab, with a search for lower electronic states, 2 runs (64 to 76 atoms): 40 to 85 s each on 16 vCPUs (AMD EPYC).", "RPBE single point on a slab, with a search for lower electronic states, 2 runs (64 to 76 atoms): 29 to 53 s each on 16 vCPUs (AMD EPYC).", "rev-vdW-DF2 force constants of an adsorbate by finite differences in the DFT code, 2 runs (76 atoms): 754 to 801 s each on 16 vCPUs (AMD EPYC)."]}